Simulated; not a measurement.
{"formula": "AgCuS", "space_group": "Cmcm", "property": "elastic stiffness", "method": {"name": "r²SCAN, from the stresses under strains of about 1% with the atoms relaxed, at 0 K", "program": "dft", "known_error": "In our tests of r²SCAN on semiconductors and insulators without moments, the bulk modulus was typically 6% from the measured one (167 crystals), and the shear modulus 4%, mostly too high (57)."}, "notes": ["The constants are the independent ones, in Voigt's notation, with x along a and y in the plane of a and b.", "The first three moduli are a polycrystal's, as Hill's means of Reuss's and Voigt's bounds, and they give the sound speeds and the Debye temperature. The hydrostatic bulk modulus is a single crystal's, in the limit of zero pressure. The minimum conductivity is Cahill's estimate of what vibrations alone would carry in the same solid fully disordered, at high temperature, and isn't the crystal's.", "An elastically stable crystal can still have unstable vibrations.", "The remaining notes are on the crystal's structure and ground state.", "r²SCAN puts Cu's and Ag's filled d levels too high, so such a compound's gap is typically 0.6 to 1.1 eV too narrow, and can close."], "caution": "Some of these results are doubtful; see the notes after them.", "structure": {"cell": {"a": 3.93, "b": 6.767, "c": 8.273}, "sites": [["Ag", "4a", 0, 0, 0], ["Cu", "4c", 0, 0.4708, 0.25], ["S", "4c", 0, 0.8072, 0.25]], "relaxed_in": "r²SCAN", "starting_structure": "a measured one from the Crystallography Open Database"}, "values": {"bulk_modulus_GPa": 51.1, "shear_modulus_GPa": 16.5, "young_modulus_GPa": 44.7, "poisson_ratio": 0.35, "elastically_stable": true, "elastic_constants_GPa": {"C11": 120, "C12": 69.0, "C13": 29.4, "C22": 103, "C23": 22.1, "C33": 53.8, "C44": 6.5, "C55": 15.1, "C66": 20.9}, "density_g_per_cm3": 6.14, "hydrostatic_bulk_modulus_GPa": 44.6, "bulk_modulus_bounds_GPa": [44.6, 57.6], "shear_modulus_bounds_GPa": [14.0, 19.0], "universal_anisotropy_index": 2.1, "bulk_over_shear_modulus": 3.1, "young_moduli_along_x_y_z_GPa": [69.9, 63.2, 46.2], "linear_compressibilities_along_x_y_z_per_TPa": [1.4, 5.4, 15.6], "longitudinal_sound_speed_km_per_s": 3.45, "transverse_sound_speed_km_per_s": 1.64, "mean_sound_speed_km_per_s": 1.84, "debye_temperature_K": 208, "minimum_lattice_thermal_conductivity_W_per_m_K": 0.54}, "measured": ["The measured hardness is 0.294 GPa, a Vickers hardness under 0.98 N, ranging to 0.314 GPa, by indentation (quoted on the web site msaweb.org).", "A hardness depends on the load, and on the sample's defects and grain size.", "Measured: density 6.33 g/cm³ (stromeyerite, calculated from X-ray cell).", "Measured: density 6.26 g/cm³ (stromeyerite, calculated from X-ray cell).", "Measured: density 6.26 g/cm³ (stromeyerite, from X-ray cell)."], "ground_state": {"method": "r²SCAN", "program": "dft", "energy_above_hull_meV_per_atom": 17, "magnetic_order": "none"}, "notes_on_the_results": {"notes": ["The crystal is so anisotropic that its polycrystal's shear modulus, and what follows from that, is only a rough guide.", "The remaining notes are on the crystal's structure and ground state.", "The crystal's relaxation began in space group Cmc2_1 with 6 atoms in the primitive cell, and ended within 0.03 Å of the higher symmetry of space group Cmcm."]}, "run_times": {"this_property": ["r²SCAN relaxation in a fixed cell for the elastic constants, 7 runs (6 atoms, 2,312 k-points): from 32 s (1 step) to 5.2 min (5 steps) on 16 vCPUs (AMD EPYC), summing to 18 min.", "r²SCAN single point for the elastic constants (6 atoms, 2,312 k-points): 21 s on 16 vCPUs (AMD EPYC).", "Together these used 4.9 vCPU-hours."]}}